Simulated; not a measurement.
{"title": "On fluorinated α-Al₂O₃(0001), with 15.3 F per nm², TaCl₅ hands one Cl to one Al atom, and leaves with one of the surface's halogen atoms", "sort": "barrier of a ligand exchange", "process": "A model of a step in thermal atomic layer etching. Materials and reagents are varied systematically, so this pair needn't be a known or workable etch.", "equation": "F* + TaCl₅ → Cl* + TaFCl₄", "notation": "A star marks what is bound to the surface. Each gas is the one written molecule, though some would condense or form dimers, as those of Al and Ga do strongly.", "surface": "fluorinated α-Al₂O₃(0001), with 15.3 F per nm². The reacting atom is one of the top Al atoms, chosen for its bonds to F. It starts with 3 O and 3 F as neighbours, of which no F is terminal. Only paths that hand the ligand to that atom were searched.", "series": [{"series": "On fluorides and fluorinated surfaces, TaCl₅ hands one Cl to a metal atom, and leaves with one of the surface's halogen atoms", "what_changes": "the surface", "here": "fluorinated α-Al₂O₃(0001), with 15.3 F per nm²"}, {"series": "On fluorinated α-Al₂O₃(0001), with 15.3 F per nm², a reagent hands one Cl to one Al atom, and leaves with one of the surface's halogen atoms", "what_changes": "the reagent", "here": "TaCl₅"}], "method": {"slab": "The slab was cut from the bulk crystal, with 4 Al–O₃–Al layers, of which the lowest is held. Each outer Al and its three O were replaced by three F. Its back has the same ending, which is held too. For this record DFT relaxed all but the 28 held atoms of the slab's 126 (Al₄₂O₄₂F₄₂), in a periodic cell of 12.58 by 12.58 Å at 120° (1.37 nm²) that is 25 Å high.", "dft": "Plane-wave PAW DFT, with a cutoff of 570 eV (around which the plane waves fade out), the Γ point alone, Gaussian smearing of 0.02 eV and a dipole correction. Each gas is one molecule in a box, at the same cutoff. Structures were converged on r²SCAN+rVV10's own forces, to 0.03 eV/Å unless a doubt says otherwise, by our optimiser, in which a learned potential only chooses the next point. Each energy is then a single point with a search for lower electronic states, magnetic ones included. The values in HSE06-D3(BJ), rev-vdW-DF2, RPBE and ωB97M-V are such single points on r²SCAN+rVV10's structures, and not those methods' own minima or saddles. RPBE has no dispersion term, so can put a state that dispersion binds, as it does a large adsorbed molecule, far too high.", "search": "Paths were searched with the potential PET-MAD (PET-MAD-S 1.6, learned from r²SCAN without spin), with D3(BJ) added. From 80 choices of reacting atoms it relaxed 200 poses with the bonds half made, tried to climb from 35 of them to saddles, and drove the bonds from 20 other starts, and found 41 paths, repeats included. The choices were of these sorts: Ta goes to a bridging F of the same Al atom; Ta goes to a bridging F that isn't bonded to that Al atom. 6 of the lowest paths were then tried in DFT. The record gives one that runs downhill from the gas if there is one, and otherwise the lowest, preferring those without side reactions. Each saddle has a negative curvature in DFT, and was followed down on both sides. A lower path, or another reaction altogether, may exist. Any barrier between the gas and the path's start wasn't searched for in DFT. Where a path's products lie above its saddle, it was ranked mostly by their energy in the potential. The potential also searched for deeper bound states, from about 30 starts in which the ligand had already passed. In r²SCAN+rVV10, none had a rise to the products over 0.1 eV above the path's largest.", "zero_point_terms": "They are harmonic, from the vibrations of 14 atoms at and around the reacting bonds, with all the others held.", "warnings": "The optimiser's points go through the program's interface for dynamics, which can warn of a trajectory's energy whenever the search jumps to an unrelated structure. A real change of electronic state at a given structure shows against its single point, and is then listed as a doubt."}, "known_errors": ["This sort missed our check against the temperatures at which chlorosilanes begin to exchange Cl for F on fluoride powders, which tests only an order. Over 14 cases, the path's highest point over the free reagent in r²SCAN+rVV10 put 16 of 22 like pairs (73%) in the measured order, where the mark was 75% and chance gives 50%. No other reagent or sort of surface was tested. Si(CH₃)₄, which doesn't react, lay above SiCl₄ on 5 of the 5 fluorides that have both values, where the mark was 5 of 6. No single step's measured barrier was found.", "A search with twice the effort and another seed led DFT to a highest saddle or a product over 0.1 eV lower in 8 of 28 repeated cases (by up to 1.19 eV), and to another sort of outcome in 3. On bare oxides alone, it found a lower one in 4 of 7. A finer k-mesh changed 14 cases' energies by 0.003 eV on average (0.4% of their mean size), and by at most 0.01.", "Molecules and crystals passed our check of the changes between like cases, against measured or tabulated enthalpies, which include the vibrations that these energies lack. r²SCAN+rVV10's mean errors, with their shares of the enthalpies' mean size, were 0.17 eV (5%) for 19 sublimations of halides, 0.10 eV (9%) for 13 gaseous dimers and adducts, 0.31 eV (33%) for 9 gas reactions that each exchange two to four F for Cl (half of it from InF₃ alone) and 0.33 eV (35%) for 4 reactions that form gaseous acetylacetonates. In the first two groups its values mostly lie above the enthalpies. On r²SCAN+rVV10's structures the four shares were 4, 8, 50 and 52% in HSE06-D3(BJ); 11, 10, 39 and 46% in rev-vdW-DF2; 43, 42, 41 and 53% in RPBE; 4, 5, 35 and 24% in ωB97M-V.", "Energies are electronic ones, extrapolated to no smearing, with no zero-point, thermal or entropy terms and no spin–orbit coupling. They hold for this slab and coverage, and the slab's size wasn't varied for this case."], "doubts": ["Its metal atoms are sixfold, under a closed layer of bridging F, so it's probably far less reactive than a rough fluorinated surface.", "Some of these results are doubtful; see the notes after them."], "reacting_bonds": {"site_and_mechanism": "Ta goes to a bridging F of the same Al atom", "bonds_to_form": ["Cl132–Al104", "Ta127–F113"], "bonds_to_break": ["Ta127–Cl132"], "bonds_free_to_break_or_stay": ["F113–Al104"]}, "outcome": "Two saddles were found on the path. The step's largest rise is from the path's start to the products apart.", "values": [{"quantity": "barrier", "definition": "The energy of saddle 2 less that of the path's start. It's the path's largest rise from a minimum to a later saddle.", "eV": {"r²SCAN+rVV10": 2.27, "HSE06-D3(BJ)": 2.36, "rev-vdW-DF2": 2.1, "RPBE": 2.17, "ωB97M-V": 2.16}, "agreement": "The slab's 4 methods with dispersion span 0.26 eV, or 11% of r²SCAN+rVV10's value.", "zero_point_term_to_add_eV": {"r²SCAN+rVV10": 0.0}}, {"quantity": "saddle's energy from the gas", "definition": "The energy of saddle 2 less that of the reactants apart. It's negative where the saddle lies below the gas's level.", "eV": {"r²SCAN+rVV10": 1.92, "HSE06-D3(BJ)": 1.81, "rev-vdW-DF2": 1.82, "RPBE": 2.54, "ωB97M-V": 1.75}, "agreement": "The slab's 4 methods with dispersion agree on the sign, and span 0.17 eV, or 9% of r²SCAN+rVV10's value. RPBE, without dispersion, has the same sign as r²SCAN+rVV10.", "zero_point_term_to_add_eV": {"r²SCAN+rVV10": 0.01}}, {"quantity": "reverse barrier", "definition": "The energy of saddle 1 less that of intermediate 1. It's the largest such rise on the way back from the path's end.", "eV": {"r²SCAN+rVV10": 0.29, "HSE06-D3(BJ)": 0.34, "rev-vdW-DF2": 0.31, "RPBE": 0.5, "ωB97M-V": 0.3}, "agreement": "The slab's 4 methods with dispersion span 0.05 eV, or 17% of r²SCAN+rVV10's value.", "zero_point_term_to_add_eV": {"r²SCAN+rVV10": -0.01}}, {"quantity": "largest rise", "definition": "Each method's own largest rise from one state to a later one, between the reactants and the products, among the states that it calculated. In r²SCAN+rVV10 it's from the path's start to the products apart.", "eV": {"r²SCAN+rVV10": 2.92, "HSE06-D3(BJ)": 3.06, "rev-vdW-DF2": 2.51, "RPBE": 2.54, "ωB97M-V": 2.83}, "agreement": "The slab's 4 methods with dispersion span 0.55 eV, or 19% of r²SCAN+rVV10's value.", "zero_point_term_to_add_eV": {"r²SCAN+rVV10": -0.04}}, {"quantity": "adsorption energy", "definition": "The energy of the path's start less that of the reactants apart. It's negative where the gas binds, before it reacts. Only places near the reacting sites were searched.", "eV": {"r²SCAN+rVV10": -0.36, "HSE06-D3(BJ)": -0.55, "rev-vdW-DF2": -0.28, "RPBE": 0.37, "ωB97M-V": -0.41}, "agreement": "The slab's 4 methods with dispersion agree on the sign, and span 0.27 eV, or 75% of r²SCAN+rVV10's value. RPBE, without dispersion, has the opposite sign to r²SCAN+rVV10.", "zero_point_term_to_add_eV": {"r²SCAN+rVV10": 0.01}}, {"quantity": "reaction energy", "definition": "The energy of the products apart less that of the reactants apart. It's negative where the step releases energy. The surface after was relaxed from this path's end, and may not be in its lowest form.", "eV": {"r²SCAN+rVV10": 2.56, "HSE06-D3(BJ)": 2.51, "rev-vdW-DF2": 2.23, "RPBE": 1.65, "ωB97M-V": 2.42}, "agreement": "The slab's 4 methods with dispersion agree on the sign, and span 0.33 eV, or 13% of r²SCAN+rVV10's value. RPBE, without dispersion, has the same sign as r²SCAN+rVV10.", "zero_point_term_to_add_eV": {"r²SCAN+rVV10": -0.03}}, {"quantity": "reaction energy before anything leaves", "definition": "The energy of the path's end less that of the reactants apart.", "eV": {"r²SCAN+rVV10": 1.78, "HSE06-D3(BJ)": 1.63, "rev-vdW-DF2": 1.65, "RPBE": 2.2, "ωB97M-V": 1.62}, "agreement": "The slab's 4 methods with dispersion agree on the sign, and span 0.16 eV, or 9% of r²SCAN+rVV10's value. RPBE, without dispersion, has the same sign as r²SCAN+rVV10.", "zero_point_term_to_add_eV": {"r²SCAN+rVV10": 0.01}}, {"quantity": "desorption energy of what leaves", "definition": "The energy of the products apart less that of the path's end. It includes the surface's relaxation afterwards, and no barrier to it was searched for.", "eV": {"r²SCAN+rVV10": 0.78, "HSE06-D3(BJ)": 0.88, "rev-vdW-DF2": 0.58, "RPBE": -0.55, "ωB97M-V": 0.8}, "agreement": "The slab's 4 methods with dispersion agree on the sign, and span 0.30 eV, or 38% of r²SCAN+rVV10's value. RPBE, without dispersion, has the opposite sign to r²SCAN+rVV10.", "zero_point_term_to_add_eV": {"r²SCAN+rVV10": -0.03}}, {"quantity": "reaction energy once the surface has settled", "definition": "The same equation's energy, with the surface after in the lowest form that a separate search found for the ligand on that atom. It was relaxed by DFT, at a cutoff of 570 eV throughout, and no path to it was calculated. This record's doubts don't cover that form.", "eV": {"r²SCAN+rVV10": 0.84, "rev-vdW-DF2": 0.83, "RPBE": 0.98, "HSE06-D3(BJ)": 0.76, "ωB97M-V": 0.75}, "agreement": "The slab's 4 methods with dispersion agree on the sign, and span 0.09 eV, or 11% of r²SCAN+rVV10's value. RPBE, without dispersion, has the same sign as r²SCAN+rVV10."}], "rate_constants": {"about": "log₁₀ of rates in s⁻¹ over one saddle at one site, by harmonic transition-state theory. Each takes its method's energies, and r²SCAN+rVV10's quantum vibrations of the atoms that the zero-point terms cover, with those under 50 cm⁻¹ raised to that. The spread is that of the methods with dispersion. It isn't the whole error, since tunnelling, other paths, anharmonic motion and the other atoms' entropy are left out. None is given where a barrier is too low for the theory, or from a molecule that the method binds by under 3kT. They haven't been checked against measurements, and aren't rates of growth or etching.", "tables": [{"of": "From the gas over saddle 2. It's for a free site and an ideal gas at 1 Torr, and holds while adsorbed molecules mostly desorb again. None is given where they would mostly fill the site. The products lie above this saddle, so the whole step can be far slower.", "rates": [{"celsius": 150, "log10_per_second": {"r²SCAN+rVV10": -22.9, "HSE06-D3(BJ)": -21.6, "rev-vdW-DF2": -21.8, "RPBE": -30.4, "ωB97M-V": -21.0}, "spread_in_decades": 1.9}, {"celsius": 250, "log10_per_second": {"r²SCAN+rVV10": -18.4, "HSE06-D3(BJ)": -17.3, "rev-vdW-DF2": -17.4, "RPBE": -24.4, "ωB97M-V": -16.8}, "spread_in_decades": 1.6}, {"celsius": 350, "log10_per_second": {"r²SCAN+rVV10": -15.2, "HSE06-D3(BJ)": -14.3, "rev-vdW-DF2": -14.4, "RPBE": -20.3, "ωB97M-V": -13.9}, "spread_in_decades": 1.3}]}, {"of": "From the path's start over saddle 2. The molecule can desorb instead, so this doesn't rank gases by how readily they react. The products lie above this saddle, so the whole step can be far slower.", "rates": [{"celsius": 150, "log10_per_second": {"r²SCAN+rVV10": -14.5, "HSE06-D3(BJ)": -15.5, "rev-vdW-DF2": -12.4, "RPBE": null, "ωB97M-V": -13.1}, "spread_in_decades": 3.1}, {"celsius": 250, "log10_per_second": {"r²SCAN+rVV10": -9.3, "HSE06-D3(BJ)": -10.1, "rev-vdW-DF2": -7.6, "RPBE": null, "ωB97M-V": -8.1}, "spread_in_decades": 2.5}, {"celsius": 350, "log10_per_second": {"r²SCAN+rVV10": -5.7, "HSE06-D3(BJ)": -6.4, "rev-vdW-DF2": -4.3, "RPBE": null, "ωB97M-V": -4.8}, "spread_in_decades": 2.1}]}, {"of": "Backwards from intermediate 1 over saddle 1. The molecule can desorb instead, so this doesn't rank gases by how readily they react.", "rates": [{"celsius": 150, "log10_per_second": {"r²SCAN+rVV10": 8.8, "HSE06-D3(BJ)": 8.2, "rev-vdW-DF2": 8.6, "RPBE": null, "ωB97M-V": 8.6}, "spread_in_decades": 0.6}, {"celsius": 250, "log10_per_second": {"r²SCAN+rVV10": 9.5, "HSE06-D3(BJ)": 9.0, "rev-vdW-DF2": 9.3, "RPBE": null, "ωB97M-V": 9.3}, "spread_in_decades": 0.5}, {"celsius": 350, "log10_per_second": {"r²SCAN+rVV10": 9.9, "HSE06-D3(BJ)": 9.5, "rev-vdW-DF2": 9.8, "RPBE": null, "ωB97M-V": 9.8}, "spread_in_decades": 0.4}]}]}, "states": {"about": "All of these are r²SCAN+rVV10's, unless a key names another method. An atom's number is its place in the cell, and a bonded neighbour is any atom within about 1.3 times the sum of the covalent radii, which at a saddle can be a mere contact. Energies count from the surface before the step, with any arriving gas far away. An imaginary wavenumber is from DFT's curvature along a direction that the optimiser's model gave, so its size is a lower limit. A slab's gap and edges are those of the whole thin slab at its k-points, surface states and underside included, so they aren't the material's own. Where a molecule has no bound empty level, its LUMO is a state of its box. The dipole is the whole cell's, and is positive where its positive end is on top.", "in_order": [{"state": "the surface before the step", "is": "a minimum", "lengths_Å": {"F113–Al104": 1.76}, "bonded_neighbours_Å": {"Al104": "F113 1.76, F116 1.76, F120 1.76, O79 1.92, O74 1.92, O73 1.92", "F113": "Al104 1.76, Al95 1.85"}, "bader_charges_e": {"Al104": 2.62, "F113": -0.89}, "gap_eV": {"r²SCAN+rVV10": 7.71, "HSE06-D3(BJ)": 8.7}, "band_edges_from_the_vacuum_eV": {"r²SCAN+rVV10": {"highest_filled": -9.32, "lowest_empty": -1.61}, "HSE06-D3(BJ)": {"highest_filled": -10.19, "lowest_empty": -1.5}}, "dipole_e_Å": -0.04}, {"state": "the arriving gas", "is": "a molecule of TaCl₅", "lengths_Å": {"Ta127–Cl132": 2.27}, "bonded_neighbours_Å": {"Ta127": "Cl130 2.27, Cl132 2.27, Cl131 2.27, Cl129 2.32, Cl128 2.32", "Cl132": "Ta127 2.27"}, "bader_charges_e": {"Ta127": 2.56, "Cl132": -0.5}, "homo_lumo_gap_eV": {"r²SCAN+rVV10": 3.79, "HSE06-D3(BJ)": 4.69}}, {"state": "the path's start", "is": "a minimum", "energy_eV": -0.36, "lengths_Å": {"Cl132–Al104": 3.82, "Ta127–F113": 3.63, "Ta127–Cl132": 2.3, "F113–Al104": 1.76}, "bonded_neighbours_Å": {"Al104": "F116 1.76, F120 1.76, F113 1.76, O74 1.92, O73 1.92, O79 1.92", "F113": "Al104 1.76, Al95 1.86", "Ta127": "Cl130 2.23, Cl132 2.30, Cl128 2.30, Cl129 2.30, Cl131 2.31", "Cl132": "Ta127 2.30"}, "bader_charges_e": {"Al104": 2.62, "F113": -0.9, "Ta127": 2.56, "Cl132": -0.52, "sum over the atoms from the gas": 0.03}, "gap_eV": {"r²SCAN+rVV10": 3.43, "HSE06-D3(BJ)": 4.33}, "dipole_e_Å": 0.13}, {"state": "saddle 1", "is": "a saddle", "energy_eV": 1.7, "lengths_Å": {"Cl132–Al104": 2.19, "Ta127–F113": 3.37, "Ta127–Cl132": 2.81, "F113–Al104": 1.69}, "angles_deg": {"Ta127–Cl132–Al104": 107, "F113–Al104–Cl132": 97, "Cl132–Ta127–F113": 56, "Al104–F113–Ta127": 100}, "imaginary_wavenumber_per_cm": 50, "bonded_neighbours_Å": {"Al104": "F120 1.68, F116 1.68, F113 1.69, Cl132 2.19", "F113": "Al104 1.69, Al95 1.91", "Ta127": "Cl131 2.22, Cl130 2.23, Cl129 2.25, Cl128 2.25, Cl132 2.81", "Cl132": "Al104 2.19, Ta127 2.81"}, "bader_charges_e": {"Al104": 2.61, "F113": -0.91, "Ta127": 2.57, "Cl132": -0.76}, "gap_eV": {"r²SCAN+rVV10": 1.96, "HSE06-D3(BJ)": 3.18}, "dipole_e_Å": 1.41, "other_bonds_since_the_reactants": "O73–Al104, O74–Al104 and O79–Al104 parted"}, {"state": "intermediate 1", "is": "a minimum", "energy_eV": 1.42, "lengths_Å": {"Cl132–Al104": 2.08, "Ta127–F113": 3.8, "Ta127–Cl132": 4.22, "F113–Al104": 1.72}, "bonded_neighbours_Å": {"Al104": "F116 1.70, F120 1.70, F113 1.72, Cl132 2.08", "F113": "Al104 1.72, Al95 1.91", "Ta127": "F119 2.13, Cl131 2.22, Cl129 2.24, Cl128 2.24, Cl130 2.26", "Cl132": "Al104 2.08"}, "bader_charges_e": {"Al104": 2.6, "F113": -0.91, "Ta127": 2.62, "Cl132": -0.82}, "gap_eV": {"r²SCAN+rVV10": 2.46, "HSE06-D3(BJ)": 3.7}, "dipole_e_Å": 1.0, "other_bonds_since_the_reactants": "F119–Ta127 formed, and O73–Al104, O74–Al104, O79–Al104 and Al95–F119 parted"}, {"state": "saddle 2", "is": "a saddle", "energy_eV": 1.92, "lengths_Å": {"Cl132–Al104": 2.08, "Ta127–F113": 2.57, "Ta127–Cl132": 3.86, "F113–Al104": 1.72}, "angles_deg": {"Ta127–Cl132–Al104": 74, "F113–Al104–Cl132": 107, "Cl132–Ta127–F113": 52, "Al104–F113–Ta127": 127}, "imaginary_wavenumber_per_cm": 81, "bonded_neighbours_Å": {"Al104": "F116 1.70, F120 1.70, F113 1.72, Cl132 2.08", "F113": "Al104 1.72, Ta127 2.57", "Ta127": "F119 2.22, F113 2.57, Cl131 2.23, Cl128 2.26, Cl129 2.26, Cl130 2.27", "Cl132": "Al104 2.08"}, "bader_charges_e": {"Al104": 2.59, "F113": -0.88, "Ta127": 2.64, "Cl132": -0.81}, "gap_eV": {"r²SCAN+rVV10": 2.75, "HSE06-D3(BJ)": 3.99}, "dipole_e_Å": 0.74, "other_bonds_since_the_reactants": "F119–Ta127 formed, and O73–Al104, O74–Al104, O79–Al104, Al95–F113 and Al95–F119 parted"}, {"state": "the path's end", "is": "a minimum", "energy_eV": 1.78, "lengths_Å": {"Cl132–Al104": 2.07, "Ta127–F113": 2.18, "Ta127–Cl132": 4.48, "F113–Al104": 1.75}, "bonded_neighbours_Å": {"Al104": "F116 1.70, F120 1.70, F113 1.75, Cl132 2.07", "F113": "Al104 1.75, Ta127 2.18", "Ta127": "F113 2.18, F119 2.23, Cl131 2.24, Cl130 2.25, Cl128 2.29, Cl129 2.29", "Cl132": "Al104 2.07"}, "bader_charges_e": {"Al104": 2.59, "F113": -0.85, "Ta127": 2.7, "Cl132": -0.81}, "gap_eV": {"r²SCAN+rVV10": 3.04, "HSE06-D3(BJ)": 4.28}, "dipole_e_Å": 0.6, "other_bonds_since_the_reactants": "F119–Ta127 formed, and O73–Al104, O74–Al104, O79–Al104, Al95–F113 and Al95–F119 parted"}, {"state": "the surface after the step", "is": "a minimum", "lengths_Å": {"Cl132–Al104": 2.05}, "bonded_neighbours_Å": {"Al104": "F116 1.69, F120 1.71, F114 1.78, Cl132 2.05", "Cl132": "Al104 2.05"}, "bader_charges_e": {"Al104": 2.59, "Cl132": -0.8}, "gap_eV": {"r²SCAN+rVV10": 6.49, "HSE06-D3(BJ)": 7.53}, "band_edges_from_the_vacuum_eV": {"r²SCAN+rVV10": {"highest_filled": -8.24, "lowest_empty": -1.74}, "HSE06-D3(BJ)": {"highest_filled": -9.15, "lowest_empty": -1.62}}, "dipole_e_Å": 0.34, "other_bonds_since_the_reactants": "Al104–F114 formed, and O73–Al104, O74–Al104, O79–Al104 and Al92–F114 parted"}, {"state": "the leaving gas", "is": "a molecule of TaCl₄F", "lengths_Å": {"Ta127–F113": 1.87}, "bonded_neighbours_Å": {"F113": "Ta127 1.87", "Ta127": "F113 1.87, Cl129 2.27, Cl131 2.27, Cl130 2.27, Cl128 2.32"}, "bader_charges_e": {"F113": -0.64, "Ta127": 2.69}, "homo_lumo_gap_eV": {"r²SCAN+rVV10": 4.31, "HSE06-D3(BJ)": 5.24}}]}, "structures": {"about": "Positions in Å of the reacting groups and the atoms that hold them, with the vacuum along +z. The minima and saddles are r²SCAN+rVV10's. The slab is periodic in its plane, so two bonded atoms may be printed a cell apart.", "the path's start": "O73 1.11 0.96 10.24; O74 0.28 -1.44 10.24; O79 -1.39 0.48 10.24; Al95 2.70 0.52 11.15; Al104 0.00 0.00 11.48; F113 1.52 -0.32 12.31; F116 -1.03 -1.16 12.31; F119 4.01 -0.08 12.30; F120 -0.48 1.47 12.31; Ta127 2.25 -0.89 15.83; Cl128 1.65 -3.03 15.23; Cl129 2.86 1.29 15.41; Cl130 2.25 -0.99 18.06; Cl131 4.40 -1.47 15.23; Cl132 0.10 -0.26 15.29", "saddle 1": "O73 1.14 1.01 10.19; O74 0.29 -1.51 10.22; O79 -1.46 0.51 10.21; Al95 2.61 0.53 11.00; Al104 0.08 0.06 12.86; F113 1.60 -0.42 12.32; F116 -1.05 -1.14 12.53; F119 3.97 -0.21 12.53; F120 -0.45 1.58 12.41; Ta127 3.33 -0.30 15.21; Cl128 2.41 -2.31 14.76; Cl129 3.52 1.93 14.91; Cl130 3.03 -0.29 17.42; Cl131 5.48 -0.86 15.17; Cl132 0.61 0.35 14.97", "saddle 2": "O73 1.10 1.02 10.17; O74 0.30 -1.50 10.22; O79 -1.48 0.50 10.18; Al95 2.59 0.60 10.87; Al104 -0.17 0.06 13.26; F113 1.51 -0.26 13.04; F116 -1.06 -1.14 12.45; F119 3.95 -0.38 12.79; F120 -0.45 1.50 12.41; Ta127 3.27 -0.52 14.89; Cl128 2.16 -2.48 14.75; Cl129 3.06 1.74 14.88; Cl130 2.86 -0.48 17.12; Cl131 5.42 -1.03 15.18; Cl132 -0.51 0.18 15.31", "the path's end": "O73 1.09 1.02 10.16; O74 0.30 -1.50 10.21; O79 -1.48 0.50 10.18; Al95 2.61 0.61 10.80; Al104 -0.40 0.15 13.47; F113 1.32 -0.01 13.71; F116 -0.96 -1.13 12.50; F119 3.78 -0.42 12.78; F120 -0.44 1.50 12.42; Ta127 3.09 -0.43 14.90; Cl128 2.18 -2.53 14.76; Cl129 3.48 1.82 14.84; Cl130 2.22 -0.19 16.97; Cl131 5.17 -1.08 15.40; Cl132 -1.30 0.34 15.32"}, "notes_on_the_results": {"doubts": ["By the surface after the step, Al104 has lost 3 further bonds and risen 1.8 Å. So this path also pulls that atom from its site, and says little about the step at a more open one.", "In intermediate 1 the ligand has already passed, and Ta127 has bonded to F119 in place of F113. The path then goes on to the named atom, and any saddle on that stretch may not be needed.", "DFT also converged a saddle 0.32 eV lower, on a proposed path that it didn't follow. That may belong to only a part of the step or lead to a poorer product, or the barrier may be that much lower.", "This path leaves the surface 1.72 eV above its lowest form, so its reaction energy, and any rise to its products, overstate what the exchange has to cost."]}, "run_times": ["search for a molecule's low forms with the learned potential OrbMol-v2, 2 runs (6 atoms): 12 to 13 s each on 8 vCPUs (Intel Xeon).", "search for the step's paths with the learned potential PET-MAD and D3(BJ) (132 atoms): 4,250 s on 16 vCPUs (Intel Xeon).", "r²SCAN+rVV10 relaxation, with the learned potential PET-MAD choosing the steps, 7 runs (126 to 132 atoms): 31 to 271 s each on 16 vCPUs (AMD EPYC, AMD EPYC 9755, Intel Xeon Platinum 8488C).", "r²SCAN+rVV10 single point, with a search for lower electronic states, 12 runs (126 to 132 atoms): 44 to 200 s each on 16 vCPUs (AMD EPYC, AMD EPYC 9755).", "r²SCAN+rVV10 relaxation of a molecule in the DFT code, with the learned potential PET-MAD choosing the steps, 3 runs (6 atoms): 26 to 63 s each on 8 vCPUs (AMD EPYC 9755, Intel Xeon).", "r²SCAN+rVV10 single point of a molecule in the DFT code, with a search for lower electronic states, 6 runs (6 atoms): 42 to 105 s each on 8 vCPUs (AMD EPYC, AMD EPYC 9755, Intel Xeon).", "r²SCAN+rVV10 search for saddles and their ends in the DFT code, with the learned potential PET-MAD choosing the steps (132 atoms): 1,708 s on 16 vCPUs (AMD EPYC).", "rev-vdW-DF2 single point of a molecule in the DFT code, with a search for lower electronic states, 4 runs (6 atoms): 36 to 66 s each on 8 vCPUs (AMD EPYC, Intel Xeon).", "RPBE single point of a molecule in the DFT code, with a search for lower electronic states, 4 runs (6 atoms): 27 to 36 s each on 8 vCPUs (AMD EPYC, AMD EPYC 9755, Intel Xeon).", "HSE06-D3(BJ) single point of a molecule in the DFT code, with a search for lower electronic states, 2 runs (6 atoms): 43 to 45 s each on 8 vCPUs (AMD EPYC 9755, Intel Xeon).", "ωB97M-V single point of a molecule in the DFT code, with a search for lower electronic states, 2 runs (6 atoms): 96 to 110 s each on 8 vCPUs (AMD EPYC 9755, Intel Xeon).", "rev-vdW-DF2 single point, with a search for lower electronic states, 3 runs (126 to 132 atoms): 33 to 46 s each on 16 vCPUs (AMD EPYC).", "RPBE single point, with a search for lower electronic states, 3 runs (126 to 132 atoms): 21 to 41 s each on 16 vCPUs (AMD EPYC, Intel Xeon 6975P-C).", "HSE06-D3(BJ) single point, with a search for lower electronic states, 2 runs (126 atoms): 12 to 15 s each on one H200.", "ωB97M-V single point, with a search for lower electronic states, 2 runs (126 atoms): 25 to 28 s each on one H200.", "rev-vdW-DF2 single points on 5 structures in the DFT code, with a search for lower electronic states (132 atoms): 194 s on 16 vCPUs (AMD EPYC).", "RPBE single points on 5 structures in the DFT code, with a search for lower electronic states (132 atoms): 146 s on 16 vCPUs (AMD EPYC).", "HSE06-D3(BJ) single points on 5 structures in the DFT code, with a search for lower electronic states (132 atoms): 79 s on one H100.", "ωB97M-V single points on 5 structures in the DFT code, with a search for lower electronic states (132 atoms): 116 s on one H100.", "r²SCAN+rVV10 force constants by finite differences in the DFT code, 7 runs (126 to 132 atoms): 340 to 1,120 s each on 16 vCPUs (AMD EPYC, Intel Xeon).", "r²SCAN+rVV10 force constants by finite differences in the DFT code, 2 runs (6 atoms): 188 to 307 s each on 8 vCPUs (AMD EPYC 9755, Intel Xeon).", "HSE06-D3(BJ) single point, with a search for lower electronic states (132 atoms): 19 s on one H100.", "ωB97M-V single point, with a search for lower electronic states (132 atoms): 25 s on one H100.", "search for bound states with the learned potential PET-MAD and D3(BJ) (132 atoms): 441 s on 16 vCPUs (AMD EPYC).", "search for low forms with the learned potential PET-MAD and D3(BJ) (126 atoms): 1,350 s on 16 vCPUs (AMD EPYC).", "r²SCAN+rVV10 relaxation of a molecule in the DFT code, with the learned potential OrbMol-v2 choosing the steps, 3 runs (6 atoms): 23 to 43 s each on 16 vCPUs (AMD EPYC, Intel Xeon).", "HSE06-D3(BJ) single point of a molecule in the DFT code, with a search for lower electronic states (6 atoms): 8 s on one H200.", "ωB97M-V single point of a molecule in the DFT code, with a search for lower electronic states (6 atoms): 14 s on one H200.", "HSE06-D3(BJ) single point of a molecule in the DFT code, with a search for lower electronic states (6 atoms): 13 s on one H100.", "ωB97M-V single point of a molecule in the DFT code, with a search for lower electronic states (6 atoms): 13 s on one H100."]}